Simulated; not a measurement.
{"formula": "Rb2LiU2S6", "space_group": "C2/m", "property": "band gap", "method": {"name": "HSE06, without phonons or spin–orbit coupling", "program": "dft", "known_error": "We have no test on such magnets, and in our tests on four magnetic dioxides of actinides HSE06 missed the measured gap by 0.3 eV on average."}, "notes": ["HSE06 with spin–orbit coupling isn't set up here for magnets.", "Spin–orbit coupling, which is left out, splits a partly filled f shell, and may change this gap markedly.", "Coordinates of k are in the reciprocal axes of the conventional cell.", "The remaining notes are on the crystal's structure and ground state.", "A partly filled 5f shell has several states in r²SCAN, and a calculation can end in one that is up to 0.1 eV per atom above the lowest, with another gap and another ranking of the magnetic orders.", "The ground state's moments on uranium are the spins alone, without the orbital moments that spin–orbit coupling brings. The real moments on uranium, and their order, may be quite different, or they may vanish.", "r²SCAN puts the filled 5f levels of uranium too high and the empty ones too low, so the real gap may be much wider than r²SCAN's.", "The ground state's two gaps alone don't show whether spin–orbit coupling has inverted the bands.", "r²SCAN+rVV10 can choose the wrong magnetic order, or give one to a crystal that really has none."], "caution": "Some of these results are doubtful; see the notes after them.", "structure": {"cell": {"a": 6.862, "b": 12.01, "c": 7.966, "beta": 105.42}, "sites": [["Rb", "4g", 0, 0.1571, 0], ["Li", "2c", 0, 0, 0.5], ["U", "4h", 0, 0.3338, 0.5], ["S", "4i", 0.2861, 0, 0.317], ["S", "8j", 0.2319, 0.1774, 0.6871]], "relaxed_in": "r²SCAN+rVV10", "starting_structure": "a calculated one from the Alexandria database"}, "values": {"band_gap_eV": 0.57, "gap_type": "direct", "valence_top_at": "zone-boundary point k = (0, 1, 0.5)", "conduction_bottom_at": "zone-boundary point k = (0, 1, 0.5)", "least_direct_gap_eV": 0.57, "band_gap_with_spin_orbit_eV": null}, "ground_state": {"method": "r²SCAN+rVV10", "program": "dft", "energy_above_hull_meV_per_atom": 17, "band_gap_eV": 0.09, "band_gap_with_spin_orbit_eV": 0.1, "magnetic_order": "ferromagnetic", "kind_of_order_is_decided_in_this_method": false}, "notes_on_the_results": {"notes": ["Both edges belong to the majority spin.", "The conduction bands are as low at the zone-boundary point k = (0, 1, 0), to within 0.01 eV.", "HSE06's state is the lower of two that were found with the d or f orbitals filled differently, by 1 meV per atom.", "The remaining notes are on the crystal's structure and ground state.", "The magnetic order is undecided, since the lowest states are too close to rank with confidence."]}, "run_times": {"this_property": ["HSE06 single point with band energies, 3 runs (11 atoms, 3×3×3 k-mesh, spin-polarised): from 3.6 min to 5.1 min (both of those: bands at 5 k-points) on 16 vCPUs (Intel Xeon), summing to 14 min.", "PBEsol+U single point, 2 runs (11 atoms, 12 k-points, spin-polarised): 16 s to 3.3 min each on 4 vCPUs (Intel Xeon).", "PBEsol+U search for the lowest filling of the orbitals (11 atoms, 12 k-points, spin-polarised, light settings): 5.7 min on 4 vCPUs (Intel Xeon).", "Together these used 4.2 vCPU-hours."]}}